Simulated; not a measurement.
{"formula": "CaTaVIr2", "space_group": "I-4m2", "property": "orbital make-up of the electronic states", "method": {"name": "r²SCAN, with Löwdin's projections of the states", "program": "our DFT code", "known_error": "In our tests on 61 crystals, our DFT code and VASP agreed within 0.05 eV on a centre and 1 point on a share nine times in ten, but another choice of orbitals often changes a share by 10 to 60% of itself, and typically moves a centre by 0.1 eV, or by 0.3 for an early metal's d and 0.7 for a metal's p."}, "notes": ["Our DFT code projects the states on free atoms' orbitals, made orthogonal by Löwdin's method, and our own script averages over energy, so counts and shares are approximate.", "A shell's centre is the mean energy of the middle 80% of its filled states, over all its element's atoms, and its marks are the means around their 10% and 90% points. Its count includes its share of the bonds, so a formally empty shell has one too.", "Energies are from the Fermi level, and states are counted down to −12 eV, or −17 for Ta 5d and V 3d. A shell may have gaps between its marks, so its centre is a mean and needn't be a level. Weight in a distant band can pull a mark far out, and the centre too.", "Densities of states are of both spins, and are converged to about 5%, except beside narrow peaks and in dips. Those at the Fermi level are averaged over about 0.1 eV, so beside a steep edge they take in its tail.", "The rest of the states lies in shells that aren't named, such as most elements' outer s, or in no orbital, as between the atoms. Most metals' empty p shells aren't projected on, so their neighbours' counts and shares take in part of that weight.", "The empty d shell of Ca is projected on for the shares, and not for the counts.", "The d shell of Ca is wide enough to take in part of the neighbours' states, so its weight at the Fermi level can be too high.", "These states are calculated without spin–orbit coupling, which would split Ir 5d and Ta 5d."], "values": {"filled_shells": {"Ta 5d": {"electrons_per_atom": 4.1, "centre_eV": -3.13, "lower_mark_eV": -4.9, "upper_mark_eV": -0.6}, "V 3d": {"electrons_per_atom": 3.9, "centre_eV": -2.25, "lower_mark_eV": -4.4, "upper_mark_eV": -0.4}, "Ir 5d": {"electrons_per_atom": 8.0, "centre_eV": -3.75, "lower_mark_eV": -4.9, "upper_mark_eV": -2.2}}, "states_at_the_fermi_level_per_eV_per_atom": 0.67, "mean_states_per_eV_per_atom_in_ranges_from_the_fermi_level": {"−1.5 to 0 eV": 0.6, "−0.3 to 0 eV": 0.4, "0 to 0.3 eV": 0.78, "0 to 1.5 eV": 1.13}, "shares_at_the_fermi_level_percent": {"V 3d": 37, "Ta 5d": 18, "Ir 5d": 12, "Ca 3d": 12, "the rest": 21}, "states_at_the_fermi_level_per_eV_per_atom_of_its_element": {"Ca 3d": 0.39, "Ta 5d": 0.61, "V 3d": 1.24, "Ir 5d": 0.21}}, "structure": {"cell": {"a": 4.321, "c": 10.387}, "sites": [["Ca", "2a", 0, 0, 0], ["Ta", "2c", 0, 0.5, 0.25], ["V", "2d", 0, 0.5, 0.75], ["Ir", "4e", 0, 0, 0.3748]], "relaxed_in": "r²SCAN", "starting_structure": "a calculated one from the Alexandria database"}, "ground_state": {"method": "r²SCAN", "program": "our DFT code", "energy_above_hull_meV_per_atom": 77, "magnetic_order": "none"}, "notes_on_the_results": {"notes": ["Within 1.5 eV of the Fermi level the density of states, per eV and atom and averaged over about 0.1 eV, is highest (1.74) at +0.80 eV. Within 1.5 eV of the Fermi level it is lowest (0.33) at −0.20 eV."]}, "run_times": {"this_property": ["Our DFT code, r²SCAN single point with density of states, 2 runs (5 atoms, 9×9×9 k-mesh, 17×17×17 k-mesh for the density of states): 67 to 73 s each on 4 vCPUs (AMD EPYC).", "Of these, the runs added for the analysis of the shells (methods run: r²SCAN) used 4.5 vCPU-minutes.", "Of these, the runs added for the analysis of the Fermi level (methods run: r²SCAN) used 4.9 vCPU-minutes.", "A calculation may also rest on runs that weren't added for it."]}}